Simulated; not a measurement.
{"formula": "Na2BeGe2O6", "space_group": "Fdd2", "property": "orbital make-up of the electronic states", "method": {"name": "r²SCAN, with Löwdin's projections of the states", "program": "our DFT code", "known_error": "In our tests on 61 crystals, our DFT code and VASP agreed within 0.05 eV on a centre and 1 point on a share nine times in ten, but another choice of orbitals often changes a share by 10 to 60% of itself, and typically moves a centre by 0.1 eV, or by 0.3 for an early metal's d and 0.7 for a metal's p."}, "notes": ["Our DFT code projects the states on free atoms' orbitals, made orthogonal by Löwdin's method, and our own script averages over energy, so counts and shares are approximate.", "A shell's centre is the mean energy of the middle 80% of its filled states, over all its element's atoms, and its marks are the means around their 10% and 90% points. Its count includes its share of the bonds, so a formally empty shell has one too.", "What a shell has below the lowest energy that is counted, as in the 2s bands of N, O and F, is left out, so its count can be short.", "Energies are from the valence-band top, and states are counted down to −12 eV, or −17 for Ge 4s. A shell may have gaps between its marks, so its centre is a mean and needn't be a level. Weight in a distant band can pull a mark far out, and the centre too.", "The shares of the highest filled and the lowest empty state are means over any states that are degenerate with them. Those within 0.3 eV can differ, since a flatter band nearby can outweigh that state.", "The remaining notes are on the crystal's structure and ground state.", "The gap in r²SCAN is typically 20 to 30% too narrow, by our tests."], "caution": "Some of these results are doubtful; see the notes after them.", "values": {"filled_shells": {"Ge 4s": {"electrons_per_atom": 0.5, "centre_eV": -6.98, "lower_mark_eV": -8.2, "upper_mark_eV": -4.5}, "Ge 4p": {"electrons_per_atom": 1.0, "centre_eV": -3.77, "lower_mark_eV": -5.4, "upper_mark_eV": -1.6}, "O 2p": {"electrons_per_atom": 5.1, "centre_eV": -1.98, "lower_mark_eV": -5.2, "upper_mark_eV": -0.3}}, "shares_within_0.3_eV_of_the_valence_band_top_percent": {"O 2p": 97, "Ge 4p": 1, "the rest": 2}, "shares_within_0.3_eV_of_the_conduction_band_bottom_percent": {"Ge 4s": 17, "O 2p": 12, "Ge 4p": 1, "the rest": 70}, "shares_of_the_highest_filled_state_percent": {"O 2p": 98, "Ge 4p": 1, "the rest": 2}, "shares_of_the_lowest_empty_state_percent": {"Ge 4s": 17, "O 2p": 10, "the rest": 73}}, "structure": {"cell": {"a": 7.108, "b": 21.506, "c": 21.531}, "sites": [["Na", "8a", 0, 0, 0], ["Na", "8a", 0, 0, 0.3669], ["Na", "16b", 0.0108, 0.1721, 0.8849], ["Na", "16b", 0.0141, 0.1578, 0.5231], ["Be", "8a", 0, 0, 0.2248], ["Be", "16b", 0.0149, 0.1688, 0.6811], ["Ge", "8a", 0, 0, 0.513], ["Ge", "8a", 0, 0, 0.8586], ["Ge", "16b", 0.0056, 0.1849, 0.3719], ["Ge", "16b", 0.0122, 0.1488, 0.0307], ["O", "16b", 0.0301, 0.4042, 0.593], ["O", "16b", 0.0299, 0.4351, 0.3082], ["O", "16b", 0.047, 0.4328, 0.9719], ["O", "16b", 0.0475, 0.2648, 0.1497], ["O", "16b", 0.0496, 0.2591, 0.8126], ["O", "16b", 0.0616, 0.2287, 0.4365], ["O", "16b", 0.0667, 0.0551, 0.2731], ["O", "16b", 0.0702, 0.1167, 0.6267], ["O", "16b", 0.0749, 0.1055, 0.9668]], "relaxed_in": "r²SCAN", "starting_structure": "a calculated one from the Materials Project"}, "ground_state": {"method": "r²SCAN", "program": "our DFT code", "energy_above_hull_meV_per_atom": 0, "magnetic_order": "none"}, "notes_on_the_results": {"notes": ["The rest of the states lies in shells that aren't named, such as most elements' outer s, or in no orbital, as between the atoms. At the conduction-band bottom it is so large that the named shells are a poor description. Most metals' empty p shells aren't projected on, so their neighbours' counts and shares take in part of that weight."]}, "run_times": {"this_property": ["Our DFT code, r²SCAN single point with density of states (66 atoms, 4×4×4 k-mesh, 9×9×9 k-mesh for the density of states): 14 min on 16 vCPUs (AMD EPYC)."]}}